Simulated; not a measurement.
{"formula": "Rb3UNp2S6", "space_group": "C2/m", "property": "band gap", "method": {"name": "HSE06, without phonons or spin–orbit coupling", "program": "dft", "known_error": "We have no test on such magnets, and in our tests on four magnetic dioxides of actinides HSE06 missed the measured gap by 0.3 eV on average."}, "notes": ["The least direct gap is taken within one spin.", "HSE06's band edges were sought on its k-mesh, at points where the ground state's bands lie at or near their edges, and where its own levels pointed to a narrower gap. So a place that symmetry doesn't fix is usually taken from those bands, and is only rough.", "HSE06 with spin–orbit coupling isn't set up here for magnets.", "Spin–orbit coupling, which is left out, splits a partly filled f shell, and may change this gap markedly.", "Coordinates of k are in the reciprocal axes of the conventional cell.", "The remaining notes are on the crystal's structure and ground state.", "A partly filled 5f shell has several states in r²SCAN, and a calculation can end in one that is up to 0.1 eV per atom above the lowest, with another gap and another ranking of the magnetic orders.", "The ground state's moments on uranium and neptunium are the spins alone, without the orbital moments that spin–orbit coupling brings. The real moments on uranium and neptunium, and their order, may be quite different, or they may vanish.", "r²SCAN puts the filled 5f levels of uranium and neptunium too high and the empty ones too low, so the real gap may be much wider than r²SCAN's.", "r²SCAN+rVV10 can choose the wrong magnetic order, or give one to a crystal that really has none."], "caution": "The crystal's structure or ground state is in some doubt; see the notes after the results.", "structure": {"cell": {"a": 7.199, "b": 12.478, "c": 8, "beta": 107.46}, "sites": [["Rb", "2a", 0, 0, 0], ["Rb", "4g", 0, 0.3326, 0], ["U", "2d", 0, 0.5, 0.5], ["Np", "4h", 0, 0.1665, 0.5], ["S", "4i", 0.2339, 0, 0.6981], ["S", "8j", 0.232, 0.3338, 0.698]], "relaxed_in": "r²SCAN+rVV10", "starting_structure": "a calculated one from the Alexandria database"}, "values": {"band_gap_eV": 0.75, "gap_type": "indirect", "valence_top_at": "near k = (0.33, 1, −0.33)", "conduction_bottom_at": "zone-boundary point k = (0.5, 0.5, −0.5)", "least_direct_gap_eV": 0.78, "least_direct_gap_at": "zone-boundary point k = (0.5, 0.5, −0.5)", "band_gap_with_spin_orbit_eV": null}, "ground_state": {"method": "r²SCAN+rVV10", "program": "dft", "energy_above_hull_meV_per_atom": 0, "band_gap_eV": 0.13, "band_gap_with_spin_orbit_eV": 0.0, "magnetic_order": "ferromagnetic", "kind_of_order_is_decided_in_this_method": false}, "notes_on_the_results": {"notes": ["Both edges belong to the majority spin.", "The remaining notes are on the crystal's structure and ground state.", "A distortion to a lower symmetry shifts atoms by up to 0.01 Å, which is averaged out in the structure that is given."]}, "run_times": {"this_property": ["HSE06 single point with band energies, with its SCF unconverged, 2 runs (12 atoms, 3×3×3 k-mesh, bands at 7 k-points, spin-polarised): 99 s to 2.0 min each on 16 vCPUs (Intel Xeon).", "PBEsol+U single point, with its SCF unconverged, 2 runs (12 atoms, 8 k-points, spin-polarised): 8.0 to 8.7 min each on 4 vCPUs (Intel Xeon).", "PBEsol+U single point, 2 runs (12 atoms, 8 k-points, spin-polarised): 34 s to 7.1 min each on 4 vCPUs (Intel Xeon).", "PBEsol+U search for the lowest filling of the orbitals (12 atoms, 8 k-points, spin-polarised, light settings): 4.7 min on 4 vCPUs (Intel Xeon).", "HSE06 single point with band energies, 2 runs (12 atoms, 3×3×3 k-mesh, spin-polarised): 43 min (bands at 8 k-points) and 46 min (bands at 7 k-points) on 16 vCPUs (Intel Xeon).", "Together these used 27 vCPU-hours."]}}